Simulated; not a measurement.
{"formula": "WMoSe4", "space_group": "P-6m2", "property": "thermal expansion", "method": {"name": "the quasi-harmonic approximation to first order (Grüneisen's relation), by finite displacements in r²SCAN+rVV10", "program": "The DFT code for the forces and stresses, with our own scripts for the phonons and their sums", "known_error": "In our test of r²SCAN+rVV10 on four simple layered crystals, none of them a halide, a metal or a magnet, the mean coefficient was up to 15% from the measured one, and an axis's up to a third."}, "notes": ["The phonons are frozen waves at the 4 distinct wavevectors of a superlattice 13.1 Å across, in supercells of up to 24 atoms, with the crystal pulled and pushed by up to 0.8%. The modes that bend and part the layers lie in a small part of the zone, so our own scripts interpolate the force constants to a dense mesh, leaving out the long-range field of any polar mode.", "The modes and the stiffness are kept as at 0 K, so above 300 K a real crystal's coefficient usually rises further than these do.", "The full quasi-harmonic approximation, which lets the crystal soften as it swells and here, as a simplification, takes each frequency as a straight line in the strain, tends to overshoot in insulators.", "The listed modes are at the volume of 0 K, and their Grüneisen parameters are for pressure from all sides. A single mode's is less sure than a group's, above all at a low frequency.", "Left out are defects, melting and other changes of phase, and any anharmonicity beyond the modes' shift with strain.", "A mean coefficient is over the directions, and at one temperature unless a range is named. The bulk moduli are Reuss's bound. Those at 0 and 300 K are the static lattice's at those temperatures' volumes, so they have only the softening that comes from swelling. The modes are grouped by frequency, and their Grüneisen parameters are weighted by heat capacity. Those, the thermal pressures and any compliances are at the volume of 0 K with zero-point motion, and the mean coefficient is the thermal pressure over three times the modulus there.", "Wavevectors q are in the reciprocal axes of the conventional cell.", "The values leave out spin–orbit coupling."], "caution": "The crystal's structure or ground state is in some doubt; see the notes after the results.", "structure": {"cell": {"a": 3.305, "c": 13.125}, "sites": [["W", "1a", 0, 0, 0], ["Mo", "1d", "1/3", "2/3", 0.5], ["Se", "2h", "1/3", "2/3", 0.1267], ["Se", "2i", "2/3", "1/3", 0.3737]], "relaxed_in": "r²SCAN+rVV10", "starting_structure": "a calculated one from the Open Quantum Materials Database"}, "values": {"mean_linear_expansion_at_300_K_1e-6_per_K": 7.6, "expansion_by_axis_at_300_K_1e-6_per_K": {"a": 6.7, "b": 6.7, "c": 9.6}, "thermal_pressure_by_axis_at_300_K_MPa_per_K": {"a": 1.7, "b": 1.7, "c": 0.58}, "compliances_at_0_K_per_TPa": {"S11 + S12": 4.36, "S13": -1.37, "S33": 24.5}, "mean_linear_expansion_by_temperature_1e-6_per_K": {"100 K": 5.3, "200 K": 7.1, "300 K": 7.6, "400 K": 7.8, "500 K": 7.9, "700 K": 8.0, "1000 K": 8.0, "1300 K": 8.1}, "mean_linear_expansion_from_300_to_1000_K_1e-6_per_K": 7.9, "fully_quasi_harmonic_expansion_at_300_K_1e-6_per_K": 8.0, "mean_gruneisen_parameter_at_300_K": 0.45, "mean_frequency_by_third_of_the_modes_cm-1": {"lowest": 107, "middle": 206, "highest": 278}, "gruneisen_parameter_by_third_of_the_modes": {"lowest": 0.7, "middle": 0.3, "highest": 0.3}, "part_of_mean_expansion_by_third_of_the_modes_1e-6_per_K": {"lowest": 4.1, "middle": 1.9, "highest": 1.5}, "thermal_pressure_at_300_K_MPa_per_K": 0.82, "zero_point_swelling_percent_of_volume": 0.27, "volume_at_300_K_Å3_per_atom": 20.85, "density_at_300_K_g_per_cm3": 7.91, "static_bulk_modulus_GPa": 37, "bulk_modulus_at_0_K_GPa": 36, "bulk_modulus_at_300_K_GPa": 34, "heat_capacity_at_constant_pressure_at_300_K_J_per_K_mol_atoms": 23.0, "specific_heat_at_300_K_J_per_g_K": 0.232, "calculated_wavevectors": [{"at": "Γ", "modes_as_cm-1_and_gruneisen_parameter": [[22, 7.0], [22, 7.0], [38, 8.1], [169, 0.3], [169, 0.3], [175, 0.28], [175, 0.28], [245, 0.23], [248, 0.22], [248, 0.22], [253, 0.36], [287, 0.22], [287, 0.22], [309, 0.24], [353, 0.18]]}, {"at": "q = (1/4, 0, 0)", "modes_as_cm-1_and_gruneisen_parameter": [[65, 0.9], [74, 1.5], [76, 0.4], [83, 0.7], [113, 0.4], [131, 0.4], [177, 0.26], [186, 0.3], [200, 0.3], [209, 0.41], [224, 0.26], [225, 0.34], [245, 0.25], [266, 0.29], [280, 0.28], [287, 0.25], [294, 0.29], [326, 0.23]]}, {"at": "M", "modes_as_cm-1_and_gruneisen_parameter": [[100, 0.3], [110, 0.4], [123, 0.3], [130, 0.2], [137, 0.5], [162, 0.2], [184, 0.29], [194, 0.33], [205, 0.4], [214, 0.47], [222, 0.37], [231, 0.39], [241, 0.28], [258, 0.33], [265, 0.33], [282, 0.28], [294, 0.32], [297, 0.32]]}, {"at": "q = (1/4, 1/4, 0)", "modes_as_cm-1_and_gruneisen_parameter": [[110, 0.3], [115, 0.4], [126, 0.6], [129, 0.3], [133, 0.4], [147, 0.2], [196, 0.34], [204, 0.29], [206, 0.37], [213, 0.35], [216, 0.49], [220, 0.36], [249, 0.32], [254, 0.33], [261, 0.32], [281, 0.31], [295, 0.31], [297, 0.31]]}]}, "ground_state": {"method": "r²SCAN+rVV10", "program": "dft", "energy_above_hull_meV_per_atom": 3, "magnetic_order": "none"}, "notes_on_the_results": {"notes": ["As a check, a set that samples the zone more coarsely (the 3 distinct wavevectors of a superlattice 9.9 Å across, in supercells of up to 18 atoms) gives a mean coefficient of 7.5 × 10⁻⁶/K and a mean Grüneisen parameter of 0.44, both at 300 K. Along an axis the two sets' coefficients differ by up to 0.3 × 10⁻⁶/K.", "In the coarser set of wavevectors, the Grüneisen parameters of the groups of modes differ by up to 0.02, and their mean frequencies by up to 1%.", "No mode at these wavevectors has a negative Grüneisen parameter.", "In DFT the crystal has no imaginary mode at the wavevectors that were calculated for these numbers, at the volume that it has at rest. It is stable throughout the zone in the learned potentials PET-OMAD and PET-MAD, on structures that the potentials relaxed and DFT didn't.", "A separate calculation of its harmonic spectrum, by frozen waves, found no imaginary mode at its own wavevectors.", "The remaining notes are on the crystal's structure and ground state.", "The crystal's relaxation began in space group Amm2 with 6 atoms in the primitive cell, and ended within 0.03 Å of the higher symmetry of space group P-6m2.", "At its size, the gap in r²SCAN+rVV10 is typically 20 to 40% too narrow, by our tests, and can be under half the real one."]}, "run_times": {"this_property": ["The learned potential PET-OMAD, relaxation, and quasi-harmonic phonons in supercells (6-atom unit cell): 61 s on 4 vCPUs (Intel Xeon).", "The learned potential PET-MAD, relaxation, and quasi-harmonic phonons in supercells (6-atom unit cell): 89 s on 4 vCPUs (AMD EPYC).", "The learned potential PET-OMat, relaxation (6 atoms): 13 s on 4 vCPUs (AMD EPYC).", "r²SCAN+rVV10 single point, 46 runs (6 atoms): from 8 s (300 k-points) to 62 s (200 k-points) on 4 vCPUs (Intel Xeon), summing to 25 min.", "r²SCAN+rVV10 single point, 132 runs: from 8 s (12 atoms, 96 k-points) to 77 s (18 atoms, 80 k-points) on 16 vCPUs, summing to 80 min.", "Together these used 23 vCPU-hours."]}}